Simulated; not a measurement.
{"formula": "Ti2CoPt2CuAl2", "space_group": "P-4m2", "property": "relaxed structure and formation energy", "method": {"name": "r²SCAN", "program": "dft", "known_error": "On magnetic metals in our tests, it missed measured formation enthalpies by 0.08 eV per atom and volumes by 2% on average. Its competing phases and elements may have used any of our builds. Put on one zero, their energies agreed within 0.13 meV per atom in nine of ten, but about one magnetic run in fifty ended in another state."}, "notes": ["A learned potential took the relaxation's first steps, and DFT finished it. No distortion of lower symmetry was looked for, except any that an order of spins or orbitals brings, so the crystal may be unstable against one.", "The values with spin–orbit coupling rest on a further run, with no atom moved and the spins started along c. All the others leave it out.", "The hull is built from a list of measured and predicted phases of these elements, in the same method. Most of those were relaxed by a learned potential and then loosely by DFT, which in a few left the potential's cell as it was.", "In our tests the cohesive energies of 22 transition metals missed by 0.4 eV per atom on average, and a compound carries its elements' errors in proportion.", "The states at the Fermi level are averaged over about 0.1 eV.", "A label such as Pt1 counts that element's sites, in the structure's order.", "Our list of phases has no other structure of this formula, so none was compared.", "r²SCAN puts the magnetic metals Cr, Fe and Co too low in energy beside many of their compounds, so one that has been made can seem unstable, most of all where that element is among its competing phases. In our tests, the formation energies of CoSb, Co₂P, Zr₂Co, HfCo₂, FeGe, FeSi and Cr₃Si lay about 0.1 to 0.2 eV per atom above measured ones, but those of Pt's alloys with Cr or Fe (CrPt₃, FePt, FePt₃ and Fe₃Pt) lay about as far below.", "r²SCAN can give a metal moments that are too large, or that the real one lacks, and can choose the wrong order."], "caution": "Some of these results are doubtful; see the notes after them.", "structure": {"cell": {"a": 4.323, "c": 6.046}, "sites": [["Ti", "2g", 0, 0.5, 0.248], ["Co", "1a", 0, 0, 0], ["Pt", "1b", 0.5, 0.5, 0], ["Pt", "1d", 0, 0, 0.5], ["Cu", "1c", 0.5, 0.5, 0.5], ["Al", "2g", 0, 0.5, 0.7507]], "relaxed_in": "r²SCAN", "before_relaxation": {"source": "a calculated one from the Open Quantum Materials Database", "space_group": "P-4m2", "cell": {"a": 4.318, "c": 6.095}, "sites": [["Ti", "2g", 0, 0.5, 0.2412], ["Co", "1a", 0, 0, 0], ["Pt", "1b", 0.5, 0.5, 0], ["Pt", "1d", 0, 0, 0.5], ["Cu", "1c", 0.5, 0.5, 0.5], ["Al", "2g", 0, 0.5, 0.7509]]}}, "values": {"formation_energy_eV_per_atom": -0.821, "energy_above_hull_meV_per_atom": 0, "cohesive_energy_eV_per_atom": 5.39, "band_gap_eV": 0.0, "states_at_fermi_level_per_eV_per_atom": 0.23, "unenhanced_sommerfeld_coefficient_mJ_per_K2_per_mol_of_atoms": 0.54, "density_g_per_cm3": 9.73, "volume_Å3_per_atom": 14.12, "magnetic_order": "antiferromagnetic", "kind_of_order_is_decided_in_this_method": false, "net_moment_μB_per_formula_unit": 0.0, "formation_energy_with_spin_orbit_eV_per_atom": -0.818, "band_gap_with_spin_orbit_eV": 0.0, "states_at_fermi_level_with_spin_orbit_per_eV_per_atom": 0.22, "dimensions_of_bonding": 3, "is_polar": false, "nearest_neighbours_Å": {"Ti–Co": 2.63, "Ti–Pt": 2.63, "Co–Al": 2.64, "Cu–Al": 2.64, "Pt–Al": 2.64}, "neighbours": {"Ti": "2 Co at 2.63 Å, 4 Pt (2 at 2.63 and 2 at 2.64 Å), 2 Cu at 2.64 Å and 6 Al (1 at 3.01, 1 at 3.04 and 4 at 3.06 Å)", "Co": "4 Ti at 2.63 Å, 4 Al at 2.64 Å and 6 Pt (2 at 3.02 and 4 at 3.06 Å)", "Pt1": "4 Ti at 2.63 Å, 4 Al at 2.64 Å, 2 Cu at 3.02 Å and 4 Co at 3.06 Å", "Pt2": "4 Al at 2.64 Å, 4 Ti at 2.64 Å, 2 Co at 3.02 Å and 4 Cu at 3.06 Å", "Cu": "4 Al at 2.64 Å, 4 Ti at 2.64 Å and 6 Pt (2 at 3.02 and 4 at 3.06 Å)", "Al": "2 Co at 2.64 Å, 4 Pt at 2.64 Å, 2 Cu at 2.64 Å and 6 Ti (1 at 3.01, 1 at 3.04 and 4 at 3.06 Å)"}, "lowest_mixture_of_other_formulas": [{"formula": "TiPtCuAl", "space_group": "F-43m", "share_of_atoms": 0.5, "formation_energy_eV_per_atom": -0.77, "structure_is_from": "OQMD"}, {"formula": "Co2TiAl", "space_group": "Fm-3m", "share_of_atoms": 0.25, "formation_energy_eV_per_atom": -0.604, "structure_is_from": "the Materials Project"}, {"formula": "PtAl", "space_group": "P2_13", "share_of_atoms": 0.125, "formation_energy_eV_per_atom": -1.11, "structure_is_from": "the Materials Project"}, {"formula": "TiPt", "space_group": "P2_1/m", "share_of_atoms": 0.125, "formation_energy_eV_per_atom": -1.005, "structure_is_by_analogy": true}], "energy_above_that_mixture_meV_per_atom": -20}, "notes_on_the_results": {"notes": ["The formation energy is relative to ω-Ti (lower in r²SCAN than its usual form), ferromagnetic fcc Co (lower in r²SCAN than its usual form), fcc Pt, fcc Cu and fcc Al.", "The magnetic order is undecided, since the lowest states are too close to rank with confidence.", "It has no gap, as the valence and conduction bands overlap, by at least 0.26 eV.", "With spin–orbit coupling it has no gap, as the valence and conduction bands overlap by at least 0.23 eV. Without it there is none, as they overlap by at least 0.26 eV. The two overlaps come from different k-points, so a change in them needn't all be the coupling's."]}, "run_times": {"relaxation_and_ground_state": ["The learned potential PET-OMat, first guess at the structure, which DFT may not use (8 atoms): 8 s on 4 vCPUs (AMD EPYC).", "r²SCAN single point, 10 runs: from 10 s (8 atoms, 256 k-points, light settings) to 40 s (16 atoms, 128 k-points, spin-polarised, light settings) on 4 vCPUs (AMD EPYC), summing to 4.4 min.", "r²SCAN single point, 2 runs (16 atoms, 384 k-points, spin-polarised): 32 to 35 s each on 16 vCPUs (AMD EPYC).", "r²SCAN relaxation, 3 runs (spin-polarised): from 12 s (8 atoms, 360 k-points, 4 steps) to 41 s (16 atoms, 180 k-points, 5 steps) on 16 vCPUs (AMD EPYC), summing to 87 s.", "r²SCAN single point with band energies, 3 runs (16 atoms, 384 k-points, spin-polarised): from 47 s (bands at 56 k-points) to 79 s (bands at 192 k-points) on 16 vCPUs (AMD EPYC), summing to 3.0 min.", "r²SCAN single point with density of states (16 atoms, 108 k-points, 864-point k-mesh for the density of states, spin-polarised): 37 s on 16 vCPUs (AMD EPYC).", "r²SCAN+SOC single point with density of states (16 atoms, 108 k-points, 864-point k-mesh for the density of states): 97 s on 16 vCPUs (AMD EPYC).", "r²SCAN+SOC single point with band energies (16 atoms, 108 k-points, bands at 16 k-points): 47 s on 16 vCPUs (AMD EPYC).", "Together these used 2.6 vCPU-hours."]}}